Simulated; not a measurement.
{"series": "Exchange of Et in SeEt2 with a co-reactant, in the gas", "what_changes": "the co-reactant", "about": "These values are gathered from the members' own records, and the series may have further members that aren't given here. A pair of members is compared in the methods that have both. The methods disagree on it if two put it in opposite orders, each by more than any stated margin, and it's otherwise too close to tell if one is within that margin. Signs are counted likewise. A percentage is null where the mean size is within the margin. Agreement between methods doesn't show that they're right.", "quantities": [{"quantity": "the reaction's enthalpy at 298 K, in kJ/mol", "methods_and_checks": ["Single points, in Gaussian bases, on PBE0-D3(BJ) structures, with shared vibrational and spin–orbit terms. CCSD(T) is in a triple-zeta basis, with MP2's correction to quadruple zeta. A member may never have been made. The check that follows covers only the members that are marked as within it. On 30 measured exchange enthalpies (nearly all the mean, per ligand, of replacing all of a centre's halides, methyls or hydrides with HF or water), ωB97M-V is off by a mean of 5 kJ/mol (11%), and passes the marks that were set beforehand."], "members": [{"member": "HF, which leaves F on the centre and gives H–Et", "ωB97M-V": 53.4, "PBE0-D3(BJ)": 61.8, "r²SCAN-D4": 52.7, "ωB97M(2)": 58.5, "CCSD(T)": 71.6}, {"member": "NH3, which leaves NH2 on the centre and gives H–Et", "ωB97M-V": 38.0, "PBE0-D3(BJ)": 39.3, "r²SCAN-D4": 37.1, "ωB97M(2)": 39.0, "CCSD(T)": 42.4}, {"member": "H2O, which leaves OH on the centre and gives H–Et", "ωB97M-V": 56.3, "PBE0-D3(BJ)": 60.4, "r²SCAN-D4": 53.9, "ωB97M(2)": 57.8, "CCSD(T)": 65.4}], "agreement": {"margin": 4.0, "all methods": {"on_each_member's_sign": {"agree": 3, "disagree": 0}, "on_each_pair's_order": {"agree": 2, "disagree": 0, "too_close_to_tell": 1}}, "PBE0-D3(BJ) against ωB97M-V": {"on_each_member's_sign": {"agree": 3, "disagree": 0}, "on_each_pair's_order": {"agree": 2, "disagree": 0, "too_close_to_tell": 1}, "mean_difference": 4.6, "mean_absolute_difference_as_percent_of_the_mean_size": 9.3, "mean_absolute_difference_in_changes_between_members_as_percent_of_their_mean_size": 38.8}, "r²SCAN-D4 against ωB97M-V": {"on_each_member's_sign": {"agree": 3, "disagree": 0}, "on_each_pair's_order": {"agree": 2, "disagree": 0, "too_close_to_tell": 1}, "mean_difference": -1.33, "mean_absolute_difference_as_percent_of_the_mean_size": 2.7, "mean_absolute_difference_in_changes_between_members_as_percent_of_their_mean_size": 9.3}, "ωB97M(2) against ωB97M-V": {"on_each_member's_sign": {"agree": 3, "disagree": 0}, "on_each_pair's_order": {"agree": 2, "disagree": 0, "too_close_to_tell": 1}, "mean_difference": 2.53, "mean_absolute_difference_as_percent_of_the_mean_size": 5.1, "mean_absolute_difference_in_changes_between_members_as_percent_of_their_mean_size": 22.4}, "CCSD(T) against ωB97M-V": {"on_each_member's_sign": {"agree": 3, "disagree": 0}, "on_each_pair's_order": {"agree": 2, "disagree": 0, "too_close_to_tell": 1}, "mean_difference": 10.6, "mean_absolute_difference_as_percent_of_the_mean_size": 21.5, "mean_absolute_difference_in_changes_between_members_as_percent_of_their_mean_size": 75.4}}}, {"quantity": "the saddle point's enthalpy over the separate reactants at 298 K, in kJ/mol", "methods_and_checks": ["Single points, in Gaussian bases, on PBE0-D3(BJ) structures, with shared vibrational and spin–orbit terms. CCSD(T) is in a triple-zeta basis, with MP2's correction to quadruple zeta. A member may never have been made. The check that follows covers only the members that are marked as within it. A check on 9 measured activation energies (of β-hydride elimination from alkyls of B, Al and Ga, and of the decay of SiH4, Si2H6 and GeH4) missed its marks, as only 5 gave a saddle in PBE0. With ωB97M-V added for such saddles, 9 of the same cases give one, and ωB97M-V is off by a mean of 10 kJ/mol (6.3%), and most on Si2H6, whose saddle lies under its products. Its changes between like molecules are 83% off, and too few are clear for a verdict. Any complex of the two reactants isn't calculated here. Where a Lewis acid meets a base such as NH3 or H2O, the barrier from their complex can be higher by 100 kJ/mol or more."], "members": [{"member": "HF, which leaves F on the centre and gives H–Et", "ωB97M-V": 295.1, "PBE0-D3(BJ)": 283.7, "r²SCAN-D4": 262.0, "ωB97M(2)": 303.8, "CCSD(T)": 312.1}, {"member": "H2O, which leaves OH on the centre and gives H–Et", "ωB97M-V": 356.0, "PBE0-D3(BJ)": 338.7, "r²SCAN-D4": 319.5, "ωB97M(2)": 360.1, "CCSD(T)": 363.0}], "agreement": {"margin": 4.0, "all methods": {"on_each_member's_sign": {"agree": 2, "disagree": 0}, "on_each_pair's_order": {"agree": 1, "disagree": 0}}, "PBE0-D3(BJ) against ωB97M-V": {"on_each_member's_sign": {"agree": 2, "disagree": 0}, "on_each_pair's_order": {"agree": 1, "disagree": 0}, "mean_difference": -14.4, "mean_absolute_difference_as_percent_of_the_mean_size": 4.4, "mean_absolute_difference_in_changes_between_members_as_percent_of_their_mean_size": 9.7}, "r²SCAN-D4 against ωB97M-V": {"on_each_member's_sign": {"agree": 2, "disagree": 0}, "on_each_pair's_order": {"agree": 1, "disagree": 0}, "mean_difference": -34.8, "mean_absolute_difference_as_percent_of_the_mean_size": 10.7, "mean_absolute_difference_in_changes_between_members_as_percent_of_their_mean_size": 5.6}, "ωB97M(2) against ωB97M-V": {"on_each_member's_sign": {"agree": 2, "disagree": 0}, "on_each_pair's_order": {"agree": 1, "disagree": 0}, "mean_difference": 6.4, "mean_absolute_difference_as_percent_of_the_mean_size": 2.0, "mean_absolute_difference_in_changes_between_members_as_percent_of_their_mean_size": 7.6}, "CCSD(T) against ωB97M-V": {"on_each_member's_sign": {"agree": 2, "disagree": 0}, "on_each_pair's_order": {"agree": 1, "disagree": 0}, "mean_difference": 12.0, "mean_absolute_difference_as_percent_of_the_mean_size": 3.7, "mean_absolute_difference_in_changes_between_members_as_percent_of_their_mean_size": 16.4}}}]}